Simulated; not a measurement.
{"subject": "Diffusion of one Cu adatom on one layer of pseudomorphic Pt on Ir(111)", "series": ["Adatoms on one layer of pseudomorphic Pt on Ir(111), in which the adatom changes", "Cu adatoms on Ir(111), with a pseudomorphic cap beneath them, in which the cap changes"], "substrate": "The cell has Ir₄₈Pt₁₆ and one adatom, in 10.84 × 10.84 Å at 60°, and is 22.1 Å high. It was cut from the fcc crystal (a = 3.834 Å in r²SCAN+rVV10), with close-packed rows along x, and its lowest 32 atoms are held. The added element's arrangement is a chosen model, begun on the sites that continue the metal's own stacking, and wasn't compared with others, such as mixed, clustered or misfitted ones. The clean slab was relaxed in each semilocal method, also from one random shake, which found nothing lower by over 0.02 eV. No other reconstruction was tried, whatever the real face does.", "method": {"r²SCAN+rVV10": "Plane-wave PAW in the DFT code, with a cutoff of 570 eV (the middle of a smooth one), 3 × 3 k-points centred on Γ, Gaussian smearing of 0.15 eV extrapolated to zero, and a dipole correction. Sites and saddles were run without spin, unless a test of each found a lower magnetic state. Each site and saddle is converged to 0.03 eV/Å on DFT's own forces, and each saddle's DFT curvature along its path is negative or nearly zero, unless a doubt says otherwise. Forces had an SCF tolerance of 1e-6 eV an atom, which is looser than the default. Each energy had the default, and the program's search for lower electronic states.", "PBEsol": "Converged in the same way at its own lattice constant (-0.1%), with a cutoff of 420 eV. Its points began at r²SCAN+rVV10's, and it had no search of its own for other sites or paths.", "RPBE": "Converged in the same way at its own lattice constant (+1.4%), with a cutoff of 420 eV. Its points began at r²SCAN+rVV10's, and it had no search of its own for other sites or paths.", "search": "The learned potential PET-MAD-S v1.6.0, corrected to this case's 9 r²SCAN+rVV10 points, proposed the structures. From 6 unlike places it found 2 sites and traced 2 paths between sites, and 4 exchanges with one surface atom, of which DFT followed the lowest if it came within about 0.6 eV of the hops. Every energy here is DFT's, but which sites a saddle joins, and the stability of each point in other directions, rest on that corrected potential. An exchange that DFT didn't follow can still end far below the adatom's lowest site.", "left_out": "The energies have no zero-point or thermal part, and no spin–orbit coupling. The cell is neutral, and the surface has no defects but those named."}, "known_errors": ["No measurement on a strained, capped, alloyed or partly covered metal was compared. Against 87 measured barriers on flat faces, mostly of metals, r²SCAN+rVV10's median error is 26% (0.08 eV), more often too high than too low, which misses our mark of 20%. Between cases that share an adatom or a substrate and differ by over 0.1 eV, it has the right order in 169 of 186 pairs, with a mean error of 47% of the mean difference. The measurements have errors too, and those of different laboratories sometimes differ severalfold. On the 67 that all three have, the median errors are 25% in r²SCAN+rVV10, 26% in PBEsol and 19% in RPBE.", "Against 26 measured adsorption energies of metal atoms, nearly all on metals, r²SCAN+rVV10's median error is 26% (0.53 eV; always guessing the measured median gives 15%), and it binds too strongly in 21. That misses our mark of 10%.", "A harder search from other starts, begun on another potential, was made for 24 random cases of this sort. It changed none of 31 barriers by over 0.03 eV, and 2 more had a value in only one of the searches. Rearranged structures are only met by chance, and it met one over 0.1 eV below the usual search's lowest in 1 of those cases. In one its lowest site was 1.6 eV (20%) higher.", "In 15 random cases on flat metals, two more layers with a finer k-mesh and more vacuum changed barriers by a mean of 0.01 eV (2% of their mean size) and at most 0.03 eV, and adsorption energies by a mean of 0.04 eV (1% or less of their mean size) and at most 0.14 eV. In 1 case the larger cell gave no barrier. In one more the two cells' lowest sites were unlike structures, 2.8 eV apart.", "In 11 random cases on flat metals, a wider cell changed barriers by a mean of 0.01 eV (3% of their mean size) and at most 0.07 eV, and adsorption energies by a mean of 0.04 eV (1% of their mean size) and at most 0.11 eV. In one more the two cells' lowest sites were unlike structures, 1.1 eV apart."], "meanings": "An adsorption energy is from the clean slab and the free atom, and is negative where the atom binds. A barrier for hopping is the highest saddle on the lowest route that was found from the adatom's lowest site to a copy of it, less that site's energy. A structure counts as rearranged, and not as a site, if an atom of the slab has left its place, or if the adatom lies over 2 Å below where it would touch the slab from above (by covalent radii).", "energies_eV": {"barrier for hopping, in the easiest direction": {"r²SCAN+rVV10": 0.174, "PBEsol": 0.169, "RPBE": 0.14}, "adsorption energy": {"r²SCAN+rVV10": -3.448, "PBEsol": -3.37, "RPBE": -2.516}}, "agreement_between_methods": ["The barrier for hopping spans 0.034 eV among these 3 methods, or 21% of their mean size.", "The adsorption energy spans 0.932 eV among these 3 methods, or 30% of their mean size.", "They agree on the sign of each energy that more than one of them gives."], "rates_per_second": {"about": "At 25, 100, 250 and 400 °C, for crossing one copy of that saddle from the site that its barrier counts from, by transition-state theory with no tunnelling or recrossing. Every method takes r²SCAN+rVV10's prefactors, which treat the adatom alone, on a held slab, as a quantum harmonic oscillator. The prefactors haven't been checked against measurements, and an error of 0.1 eV in a barrier changes a rate 49-fold at 25 °C and 5.6-fold at 400 °C.", "hopping, in the easiest direction": {"prefactor": "2.4e12, 2.4e12, 2.4e12, 2.4e12 (from vibrations of 3.0, 3.0 and 6.2 THz at the site, and 3.8 and 6.2 THz across the saddle)", "note": "The barrier is under 3 kT from 400 °C in r²SCAN+rVV10, PBEsol and RPBE. The motion is then no longer by separate hops, and the rate is only a scale.", "r²SCAN+rVV10": "2.7e9, 1.1e10, 5.0e10, 1.2e11", "PBEsol": "3.3e9, 1.2e10, 5.6e10, 1.3e11", "RPBE": "1.0e10, 3.0e10, 1.1e11, 2.1e11", "fastest_over_slowest": "3.8, 2.9, 2.1, 1.8"}}, "routes_in_r²SCAN+rVV10": {"barrier for hopping, in the easiest direction": "Routes of this height span the whole plane. On the corrected potential one of them has 2 moves, of 1.6 and 1.6 Å, and advances by (-1.4, -2.4) Å."}, "sites_and_saddles_in_r²SCAN+rVV10": {"lowest site": {"place": "an fcc hollow (above no atom of the second layer)", "nearest_neighbours_A": "3 Pt at 2.49", "height_over_the_clean_slab's_outermost_atom_A": 1.92, "most_displaced_atom_of_the_slab": "Pt, by 0.04 Å", "adatom's_Bader_charge_e": 0.36, "adatom's_Hirshfeld_moment_muB": 0.0, "change_in_the_work_function_eV": -0.54, "atoms_around_the_adatom_A": "Cu 0.00 0.00 0.00; Pt 1.38 -0.80 -1.91; Pt -1.39 -0.80 -1.91; Pt 0.00 1.60 -1.91; Pt 2.72 1.57 -1.91; Pt 0.00 -3.14 -1.91; Pt -2.72 1.57 -1.91"}, "saddle of the hop": {"energy_over_the_lowest_site_eV": 0.174, "place": "a bridge", "nearest_neighbours_A": "2 Pt at 2.43", "height_over_the_clean_slab's_outermost_atom_A": 1.96, "most_displaced_atom_of_the_slab": "Pt, by 0.05 Å", "adatom's_Bader_charge_e": 0.36, "adatom's_Hirshfeld_moment_muB": 0.0, "change_in_the_work_function_eV": -0.55, "adatom's_rough_share_of_the_motion_along_the_path": 0.97, "atoms_around_the_adatom_A": "Cu 0.00 0.00 0.00; Pt -0.74 1.19 -1.98; Pt 0.66 -1.24 -1.98; Pt 1.98 1.14 -1.92; Pt -2.06 -1.19 -1.93; Pt 0.64 3.51 -1.96; Pt 3.36 -1.20 -1.96; Pt -3.44 1.15 -1.96; Pt -0.72 -3.56 -1.96"}, "other site 1": {"energy_over_the_lowest_site_eV": 0.061, "place": "an hcp hollow (above an atom of the second layer)", "nearest_neighbours_A": "3 Pt at 2.50", "height_over_the_clean_slab's_outermost_atom_A": 1.94, "most_displaced_atom_of_the_slab": "Pt, by 0.03 Å", "adatom's_Bader_charge_e": 0.36, "adatom's_Hirshfeld_moment_muB": 0.0, "change_in_the_work_function_eV": -0.54, "atoms_around_the_adatom_A": "Cu 0.00 0.00 0.00; Pt -1.38 0.80 -1.93; Pt 0.00 -1.59 -1.93; Pt 1.38 0.80 -1.93; Pt -2.72 -1.57 -1.93; Pt 0.00 3.14 -1.93; Pt 2.72 -1.57 -1.93"}}, "clean_surface": {"work_function_eV": {"r²SCAN+rVV10": 5.59, "PBEsol": 5.6, "RPBE": 5.33}, "top_layer's_d_band_centre_from_the_Fermi_level_eV": {"r²SCAN+rVV10": {"Pt": -2.83}}}, "free_atom": {"moment_muB": {"r²SCAN+rVV10": 1.0, "PBEsol": 1.0, "RPBE": 1.0}}, "run_times": ["r²SCAN+rVV10 relaxation of a bulk metal in the DFT code (1 atoms): 12 s on 8 vCPUs (AMD EPYC).", "r²SCAN+rVV10 relaxation of a clean slab (64 atoms): 517 s on 16 vCPUs (AMD EPYC).", "search for sites and paths on the learned potential PET-MAD-S v1.6.0 (65 atoms): 282 s on 8 vCPUs (AMD EPYC).", "r²SCAN+rVV10 single points that steer the search in the DFT code, 2 runs (65 atoms): 162 to 675 s each on 16 vCPUs (AMD EPYC 9755, Intel Xeon).", "search for sites and paths on the learned potential PET-MAD-S v1.6.0, corrected to the DFT points so far, 3 runs (65 atoms): 102 to 242 s each on 8 vCPUs (AMD EPYC, Intel Xeon).", "r²SCAN+rVV10 points that settle a minimum, and its search for lower states, in the DFT code, 2 runs (65 atoms): 1,606 to 1,618 s each on 16 vCPUs (AMD EPYC 9755).", "r²SCAN+rVV10 points that settle a saddle, and its search for lower states, in the DFT code (65 atoms): 2,355 s on 16 vCPUs (Intel Xeon).", "r²SCAN+rVV10 single point of a clean slab, with the search for lower states, in the DFT code (64 atoms): 705 s on 16 vCPUs (AMD EPYC).", "r²SCAN+rVV10 states of a free atom in the DFT code (1 atoms): 40 s on 8 vCPUs (AMD EPYC).", "r²SCAN+rVV10 single points for the adatom's vibrations in the DFT code, 2 runs (65 atoms): 546 to 565 s each on 16 vCPUs (AMD EPYC, Intel Xeon).", "PBEsol relaxation of a bulk metal in the DFT code (1 atoms): 8 s on 8 vCPUs (AMD EPYC).", "PBEsol relaxation of a clean slab, 2 runs (64 atoms): 18 to 175 s each on 16 vCPUs (AMD EPYC).", "PBEsol single point of a clean slab, with the search for lower states, in the DFT code (64 atoms): 294 s on 16 vCPUs (AMD EPYC).", "PBEsol states of a free atom in the DFT code (1 atoms): 11 s on 8 vCPUs (AMD EPYC).", "PBEsol points that settle a minimum, and its search for lower states, in the DFT code, 2 runs (65 atoms): 364 to 432 s each on 16 vCPUs (AMD EPYC, AMD EPYC 9755).", "PBEsol points that settle a saddle, and its search for lower states, in the DFT code (65 atoms): 219 s on 16 vCPUs (AMD EPYC).", "RPBE relaxation of a bulk metal in the DFT code (1 atoms): 9 s on 8 vCPUs (AMD EPYC).", "RPBE relaxation of a clean slab, 2 runs (64 atoms): 16 to 211 s each on 16 vCPUs (AMD EPYC).", "RPBE single point of a clean slab, with the search for lower states, in the DFT code (64 atoms): 205 s on 16 vCPUs (AMD EPYC).", "RPBE states of a free atom in the DFT code (1 atoms): 11 s on 8 vCPUs (AMD EPYC).", "RPBE points that settle a minimum, and its search for lower states, in the DFT code, 2 runs (65 atoms): 218 to 256 s each on 16 vCPUs (AMD EPYC).", "RPBE points that settle a saddle, and its search for lower states, in the DFT code (65 atoms): 1,384 s on 16 vCPUs (Intel Xeon)."]}